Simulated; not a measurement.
{"formula": "C8H12BrNO3", "space_group": "P1", "property": "effective masses", "method": {"name": "r²SCAN+rVV10 without spin–orbit coupling or phonons, as the bare bands' conductivity masses, averaged over each edge's carriers at 300 K", "program": "The DFT code and BoltzTraP2 26.3.1"}, "notes": ["A carrier's mass is the harmonic mean over directions.", "The distance to the next band is the least at one k-point, among the states within 0.1 eV of the edge.", "A density-of-states mass gives the effective density of states at 300 K, and can lie under the conductivity mass where a band isn't parabolic.", "Values are capped at 50 mₑ. A heavier mass is only rough, and the interpolation's noise can make it far too light.", "Coordinates of k are in the reciprocal axes of the conventional cell.", "The remaining notes are on the crystal's structure and ground state.", "In a crystal of molecules, the gap in r²SCAN+rVV10 was typically 35 to 45% narrower than by G₀W₀ in our tests."], "structure": {"cell": {"a": 5.573, "b": 7.359, "c": 12.335, "alpha": 101.53, "beta": 102.06, "gamma": 103.22}, "sites": [["C", "1a", 0, 0, 0], ["C", "1a", -0.0093, 0.4763, 0.6707], ["C", "1a", 0.0681, 0.4826, 0.3929], ["C", "1a", 0.1181, 0.4223, 0.5048], ["C", "1a", 0.1178, 0.104, 0.1235], ["C", "1a", 0.1264, 0.6966, 0.4044], ["C", "1a", 0.1846, 0.4248, 0.7567], ["C", "1a", 0.5233, 0.0228, 0.7862], ["C", "1a", 0.5635, 0.8484, 0.176], ["C", "1a", 0.6246, 0.2937, 0.9662], ["C", "1a", 0.659, 0.1013, 0.9129], ["C", "1a", 0.6874, 0.2689, 0.3936], ["C", "1a", 0.7477, 0.8626, 0.001], ["C", "1a", 0.7838, 0.8441, 0.1237], ["C", "1a", 0.8518, 0.6058, 0.7261], ["C", "1a", 0.8799, 0.2562, 0.4929], ["H", "1a", -0.0122, 0.7415, 0.7798], ["H", "1a", 0.0355, 0.7669, 0.4636], ["H", "1a", 0.0804, 0.7303, 0.3223], ["H", "1a", 0.0885, 0.3412, 0.807], ["H", "1a", 0.1286, 0.9275, 0.9651], ["H", "1a", 0.1641, 0.4159, 0.3341], ["H", "1a", 0.2879, 0.3384, 0.7124], ["H", "1a", 0.286, 0.228, 0.1599], ["H", "1a", 0.2975, 0.3831, 0.5227], ["H", "1a", 0.3208, 0.5566, 0.8151], ["H", "1a", 0.3211, 0.0165, 0.772], ["H", "1a", 0.4218, 0.2832, 0.9538], ["H", "1a", 0.4857, 0.1905, 0.3646], ["H", "1a", 0.4956, 0.9739, 0.1693], ["H", "1a", 0.5387, 0.8778, 0.7543], ["H", "1a", 0.6077, 0.1153, 0.737], ["H", "1a", 0.6105, 0.8374, 0.264], ["H", "1a", 0.7061, 0.4015, 0.9247], ["H", "1a", 0.6942, 0.7224, 0.9385], ["H", "1a", 0.7185, 0.3397, 0.0581], ["H", "1a", 0.7139, 0.6357, 0.6601], ["H", "1a", 0.751, 0.5339, 0.7795], ["H", "1a", 0.8471, 0.7167, 0.1326], ["H", "1a", 0.9167, 0.115, 0.4807], ["O", "1a", 0.0703, 0.0579, 0.2992], ["O", "1a", 0.1097, 0.569, 0.5969], ["O", "1a", 0.5692, 0.9677, 0.9759], ["O", "1a", 0.675, 0.4343, 0.2521], ["O", "1a", 0.8069, 0.3029, 0.5971], ["O", "1a", 0.9266, 0.1161, 0.9275], ["N", "1a", 0.0072, 0.0177, 0.19], ["N", "1a", 0.7854, 0.3907, 0.3405], ["Br", "1a", 0.2759, 0.6212, 0.0914], ["Br", "1a", 0.494, 0.8123, 0.4705]], "relaxed_in": "r²SCAN+rVV10", "starting_structure": "a measured one from the Crystallography Open Database"}, "values": {"electron_mass_mₑ": 5.2, "electron_masses_by_direction_mₑ": {"at 2° from [110]": 1.9, "at 15° from [1−10]": 24, "at 5° from the normal to the ab plane": "over 50"}, "electron_density_of_states_mass_mₑ": 6.9, "effective_density_of_conduction_states_at_300_K_per_cm3": 4.6e+20, "conduction_bottom_at": "zone-boundary point k = (0.5, −0.5, 0)", "distance_to_the_next_conduction_band_eV": 0.25, "hole_mass_mₑ": "over 50", "hole_masses_by_direction_mₑ": {"at 2° from a": 20, "at 15° from the normal to the ac plane": "over 50", "normal to the ab plane": "over 50"}, "hole_density_of_states_mass_mₑ": 16, "effective_density_of_valence_states_at_300_K_per_cm3": 1.6e+21, "valence_top_at": "zone-boundary point k = (0.5, 0, 0)", "distance_to_the_next_valence_band_eV": 0.31}, "ground_state": {"method": "r²SCAN+rVV10", "program": "dft", "energy_above_hull_meV_per_atom": 326, "magnetic_order": "none"}, "notes_on_the_results": {"notes": ["Electrons, whose edge lies at the zone-boundary point k = (0.5, −0.5, 0): 1.92 mₑ at 2° from [110], 23.8 at 15° from [1−10] and 81 at 5° from the normal to the ab plane, with a harmonic mean of 5.22. Their density-of-states mass, with all bands and valleys, is 6.94 mₑ. At the edge's own wavevector, the next band lies 0.29 eV higher. Among the states within 0.1 eV of the edge, that vertical distance falls to about 0.25 eV.", "Holes, whose edge lies at the zone-boundary point k = (0.5, 0, 0): 20.3 mₑ at 2° from a, 110 at 15° from the normal to the ac plane and 1700 normal to the ab plane, with a harmonic mean of 51. Their density-of-states mass, with all bands and valleys, is 16.3 mₑ. At the edge's own wavevector, the next band lies 0.43 eV lower. Among the states within 0.1 eV of the edge, that vertical distance falls to about 0.31 eV.", "The remaining notes are on the crystal's structure and ground state.", "Its volume ends 6% smaller than in the measured structure from which it began. The calculation leaves out thermal and zero-point expansion."], "on_the_method": {"known_error": "We have no test on crystals of molecules or on bands as narrow as its electrons' and holes', whose masses depend strongly on the functional, and whose real carriers often hop as small polarons."}}, "run_times": {"this_property": ["r²SCAN+rVV10 single point with band energies, 4 runs (50 atoms, 24 k-points): from 24 s (bands at 61 k-points) to 73 s (bands at 320 k-points) on 16 vCPUs (AMD EPYC), summing to 3.9 min.", "BoltzTraP2, band interpolation and Boltzmann transport (50 atoms, 5 bands, 322 irreducible k-points): 3 s on 4 vCPUs (AMD EPYC).", "Together these used 62 vCPU-minutes."]}}